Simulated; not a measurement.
{"formula": "Ca2ZrO4", "space_group": "Pbam", "property": "point defect", "of": {"defect": "interstitial H"}, "method": {"name": "DD-RSH-CAM supercell at one k-point, with the atoms held where r²SCAN left them after a search in PBEsol, and corrected for its size", "program": "VASP 6.6.1, with our DFT code for the band gap and the permittivities, and pydefect 0.10.1 for the correction", "known_error": "Hydrogen's levels were 0.13 eV from measured ones on average in eight semiconductors, though in wide gaps it came out deep where a shallow state is also seen."}, "notes": ["Charges from +1 to −1 were calculated, in a supercell of 84 atoms whose images lie 11.4 Å apart. There, at one mean-value k-point, away from Γ, VASP relaxed twelve defect structures with PBEsol, and then, with r²SCAN, the best at each charge that the defect held. A relaxation stops, often at its first step in the second functional, once it is predicted to gain under 4 meV more in the first or 8 meV in the second, and that gain is counted. One that runs out of steps may have up to 50 meV left. The size correction (after Kumagai and Oba) uses a static permittivity of 13 to 25 by axis.", "VASP then ran DD-RSH-CAM on four of the defect's structures and on the perfect cell, with the atoms held. Those are the states that were stable in r²SCAN or might become so, and the hybrid hasn't tested any other charge. The valence-band top is the perfect cell's highest level, moved by r²SCAN's step from its k-point to the true top, and the gap of 6.9 eV is DD-RSH-CAM's by our DFT code. DD-RSH-CAM's share of exact exchange falls from 100% at short range to 26% at long range, which is the inverse of the crystal's electronic permittivity, and is half way between at 0.3 Å. Where a band edge is made of d levels whose shell isn't full, DD-RSH-CAM's gap can be far too wide: by 1 to 3 eV in the monoxides from MnO to NiO (Liu et al., 2020, J. Phys.: Condens. Matter 32, 015502). In our tests it is 0.7 eV too wide in TiO₂, whose shell is empty, and in LiCoO₂, whose cobalt has no moment, it is 6.5 eV where HSE06 gives 4.2.", "Only its likeliest places were calculated, so a lower one may have been missed. Only the nearest neighbours are listed, so longer bonds may be left out.", "The remaining notes are on the crystal's structure and ground state.", "The gap in r²SCAN is typically 20 to 30% too narrow, by our tests."], "caution": "The crystal's structure or ground state is in some doubt; see the notes after the results.", "structure": {"cell": {"a": 5.716, "b": 9.854, "c": 3.289}, "sites": [["Ca", "4g", 0.0667, 0.3197, 0], ["Zr", "2b", 0, 0, 0.5], ["O", "4g", 0.2293, 0.0439, 0], ["O", "4h", 0.1389, 0.8055, 0.5]], "relaxed_in": "r²SCAN", "starting_structure": "a calculated one from the Open Quantum Materials Database"}, "values": {"host_band_gap_eV": 6.95, "stable_charges": [1, -1], "transition_levels": [{"charges": "+1/-1", "above_valence_band_eV": 4.68, "below_conduction_band_eV": 2.27}]}, "ground_state": {"method": "r²SCAN", "program": "our DFT code", "energy_above_hull_meV_per_atom": 0, "magnetic_order": "none"}, "notes_on_the_results": {"notes": ["As the Fermi level rises through the gap, the defect's charge goes from +1 to −1. (+1/−1) lies 4.68 eV above the valence-band top and 2.27 eV below the conduction-band bottom. It takes more than one electron at once (negative U), and there the charge 0 lies 1.50 eV higher.", "Counting from the valence-band top, the study from r²SCAN's energies, in HSE06's gap of 5.5 eV, has (+1/−1) at 3.53 eV. That puts (+1/−1) 1.93 eV below HSE06's conduction-band bottom.", "At a charge of +1, it has 1 O at 0.97 Å. At a charge of −1, it has 1 Zr at 2.21 Å, 5 O at 2.31 to 2.66 Å and 4 Ca at 2.35 to 2.45 Å.", "The remaining notes are on the crystal's structure and ground state.", "Learned potentials relaxed some other structures of this formula and put them higher, and DFT didn't calculate them, so one may still be lower."]}, "run_times": {"this_property": ["Our DFT code, r²SCAN DFPT permittivity and Born charges with their ground state (14 atoms, 60 k-points, further k-points of its own for the field's response): 9 s on 16 vCPUs (AMD EPYC).", "Our DFT code, RPA@r²SCAN dielectric matrix at one q-point with its ground state (14 atoms, 4 k-points, 773 empty bands, 150 eV screening cutoff): 17 s on 16 vCPUs (AMD EPYC).", "Our DFT code, DD-RSH-CAM single point (14 atoms, 30 k-points): 32 s on 16 vCPUs (AMD EPYC).", "Our DFT code, DD-RSH-CAM's screened stand-in single point with band energies (14 atoms, 30 k-points, bands at 1 k-point): 46 s on 16 vCPUs (AMD EPYC).", "Our DFT code, r²SCAN single point (14 atoms, 60 k-points): 12 s on 4 vCPUs (Intel Xeon Platinum 8259CL).", "Our DFT code, HSE06 single point with band energies (14 atoms, 30 k-points, bands at 1 k-point): 30 s on 16 vCPUs (AMD EPYC).", "Our DFT code, r²SCAN single point with band energies (14 atoms, 135 k-points, bands at 4 k-points): 13 s on 4 vCPUs (Intel Xeon 6975P-C).", "Our DFT code, r²SCAN DFPT Γ-point phonons, permittivity and Born charges with their ground state (14 atoms, 60 k-points, further k-points of its own for the field's response): 68 s on 4 vCPUs (Intel Xeon 6975P-C).", "pydefect, finite-size charge corrections, 22 runs: 2 to 3 s each on 4 vCPUs (AMD EPYC), summing to 47 s.", "Its runs, timed or not, include those on the perfect crystal, and the semilocal search for the defect's structures."]}}